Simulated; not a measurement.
{"formula": "Ca3Pd2Ga7", "space_group": "R-3m", "property": "Bader charges", "method": {"name": "r²SCAN, with Bader's analysis of the density", "program": "our DFT code", "known_error": "In our tests on over 100 crystals, our DFT code's and VASP's mean charges of an element differed by 0.01 e in the median, and by about 0.3 e at most, in perchlorates, where our DFT code's match a calculation with all the electrons."}, "notes": ["Sites are numbered by element in the order of the structure's list, and are given only where an element's atoms differ by 0.05 e or more.", "A Bader charge is not an oxidation state: in a salt it's usually smaller, and in an alloy it also counts how the atoms share the space.", "Our own script averages the atoms' charges, and gives any maximum of the density on a bond between two like atoms of a non-metal or metalloid to those atoms.", "Electrons between the atoms, as in an electride, count as an atom's unless the density has a maximum there."], "structure": {"cell": {"a": 5.525, "c": 25.918}, "sites": [["Ca", "3a", 0, 0, 0], ["Ca", "6c", 0, 0, 0.144], ["Pd", "6c", 0, 0, 0.3377], ["Ga", "3b", 0, 0, 0.5], ["Ga", "18h", 0.1613, 0.8387, 0.2534]], "relaxed_in": "r²SCAN", "starting_structure": "a calculated one from the Alexandria database"}, "values": {"mean_charges_e": {"Ca": 1.34, "Pd": -0.79, "Ga": -0.35}, "charges_of_unlike_sites_e": {"Ca1": 1.42, "Ca2": 1.29, "Ga1": -0.55, "Ga2": -0.32}, "mean_basin_volumes_Å3": {"Ca": 14.3, "Pd": 20.6, "Ga": 20.6}}, "ground_state": {"method": "r²SCAN", "program": "our DFT code", "energy_above_hull_meV_per_atom": 78, "magnetic_order": "none"}, "run_times": {"this_property": ["Our DFT code, r²SCAN single point with Bader charges (12 atoms, 500 k-points): 34 s on 4 vCPUs (AMD EPYC)."]}}